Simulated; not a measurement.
{"formula": "Ni8Pt3Ga", "space_group": "Cm", "property": "orbital make-up of the electronic states", "method": {"name": "r²SCAN, with Löwdin's projections of the states", "program": "our DFT code", "known_error": "In our tests on 61 crystals, our DFT code and VASP agreed within 0.05 eV on a centre and 1 point on a share nine times in ten, but another choice of orbitals often changes a share by 10 to 60% of itself, and typically moves a centre by 0.1 eV, or by 0.3 for an early metal's d and 0.7 for a metal's p."}, "notes": ["Our DFT code projects the states on free atoms' orbitals, made orthogonal by Löwdin's method, and our own script averages over energy, so counts and shares are approximate.", "A shell's centre is the mean energy of the middle 80% of its filled states, over all its element's atoms, and its marks are the means around their 10% and 90% points. Its count includes its share of the bonds, so a formally empty shell has one too.", "Energies are from the Fermi level, and states are counted down to −12 eV, or −17 for Ga 4s and Ga 4p. A shell may have gaps between its marks, so its centre is a mean and needn't be a level. Weight in a distant band can pull a mark far out, and the centre too.", "Densities of states are of both spins, and are converged to about 5%, except beside narrow peaks and in dips. Those at the Fermi level are averaged over about 0.1 eV, so beside a steep edge they take in its tail.", "The rest of the states lies in shells that aren't named, such as most elements' outer s, or in no orbital, as between the atoms. Most metals' empty p shells aren't projected on, so their neighbours' counts and shares take in part of that weight.", "These states are calculated without spin–orbit coupling, which would split Pt 5d.", "The remaining notes are on the crystal's structure and ground state.", "r²SCAN can give a metal moments that are too large, or that the real one lacks, and can choose the wrong order."], "structure": {"cell": {"a": 13.402, "b": 2.669, "c": 8.734, "beta": 110.98}, "sites": [["Ni", "2a", 0, 0, 0], ["Ni", "2a", -0.0001, 0, 0.5134], ["Ni", "2a", 0.1609, 0, 0.4226], ["Ni", "2a", 0.1652, 0, 0.9333], ["Ni", "2a", 0.3392, 0, 0.8539], ["Ni", "2a", 0.4985, 0, 0.764], ["Ni", "2a", 0.6604, 0, 0.1641], ["Ni", "2a", 0.8248, 0, 0.0817], ["Pt", "2a", 0.3258, 0, 0.3467], ["Pt", "2a", 0.4953, 0, 0.2465], ["Pt", "2a", 0.6667, 0, 0.6831], ["Ga", "2a", 0.8367, 0, 0.6069]], "relaxed_in": "r²SCAN", "starting_structure": "a calculated one from the Alexandria database"}, "values": {"filled_shells": {"Ni 3d": {"electrons_per_atom": 8.8, "centre_eV": -2.12, "lower_mark_eV": -4.2, "upper_mark_eV": -0.7}, "Pt 5d": {"electrons_per_atom": 9.0, "centre_eV": -3.92, "lower_mark_eV": -6.1, "upper_mark_eV": -1.1}, "Ga 4s": {"electrons_per_atom": 1.2, "centre_eV": -7.83, "lower_mark_eV": -10.7, "upper_mark_eV": -2.6}, "Ga 4p": {"electrons_per_atom": 2.5, "centre_eV": -4.82, "lower_mark_eV": -8.5, "upper_mark_eV": -1.4}}, "states_at_the_fermi_level_per_eV_per_atom": 0.82, "mean_states_per_eV_per_atom_in_ranges_from_the_fermi_level": {"−1.5 to 0 eV": 1.68, "−0.3 to 0 eV": 0.94, "0 to 0.3 eV": 0.89, "0 to 1.5 eV": 0.59}, "shares_at_the_fermi_level_percent": {"Ni 3d": 76, "Pt 5d": 13, "Ga 4p": 2, "Ga 4s": 1, "the rest": 8}, "states_at_the_fermi_level_per_eV_per_atom_of_its_element": {"Ni 3d": 0.94, "Pt 5d": 0.43, "Ga 4s": 0.058, "Ga 4p": 0.18}}, "ground_state": {"method": "r²SCAN", "program": "our DFT code", "energy_above_hull_meV_per_atom": 67, "magnetic_order": "ferromagnetic"}, "notes_on_the_results": {"notes": ["Within 1.5 eV of the Fermi level the density of states, per eV and atom and averaged over about 0.1 eV, is highest (2.53) at −1.35 eV. Within 1.5 eV of the Fermi level it is lowest (0.30) at the upper end of that range."]}, "run_times": {"this_property": ["Our DFT code, r²SCAN single point with density of states (12 atoms, 980 k-points, 5,000-point k-mesh for the density of states, spin-polarised): 7.9 min on 16 vCPUs (AMD EPYC)."]}}